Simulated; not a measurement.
{"formula": "BaSrZnS3", "space_group": "Pnma", "property": "relaxed structure and formation energy", "method": {"name": "r²SCAN+rVV10", "program": "dft"}, "notes": ["A learned potential took the relaxation's first steps, and DFT finished it. No distortion of lower symmetry was looked for, except any that an order of spins or orbitals brings, so the crystal may be unstable against one.", "The hull is built from a list of measured and predicted phases of these elements, in the same method. Most of those were relaxed by a learned potential and then loosely by DFT, which in a few left the potential's cell as it was.", "A label such as S1 counts that element's sites, in the structure's order.", "Our list of phases has no other structure of this formula, so none was compared.", "The gap in r²SCAN+rVV10 is typically 20 to 30% too narrow, by our tests."], "values": {"formation_energy_eV_per_atom": -1.955, "energy_above_hull_meV_per_atom": 28, "cohesive_energy_eV_per_atom": 4.47, "band_gap_eV": 2.52, "gap_is_direct": true, "least_direct_gap_eV": 2.52, "density_g_per_cm3": 4.27, "volume_Å3_per_atom": 25.05, "magnetic_order": "none", "dimensions_of_bonding": 3, "is_polar": false, "nearest_neighbours_Å": {"Zn–S": 2.32, "Sr–S": 2.92, "Ba–S": 3.16}, "neighbours": {"Ba": "7 S (2 at 3.16, 2 at 3.19 and 3 at 3.20 Å)", "Sr": "7 S (6 at 2.92 to 3.10 and 1 at 3.69 Å) and 3 Zn (1 at 3.56 and 2 at 3.64 Å)", "Zn": "4 S (1 at 2.32, 1 at 2.34 and 2 at 2.45 Å) [ZnS₄ tetrahedron, angles 107 to 117°]", "S1": "1 Zn at 2.34 Å, 1 Sr at 2.98 Å and 4 Ba (2 at 3.16 and 2 at 3.19 Å)", "S2": "1 Zn at 2.32 Å, 3 Sr (2 at 2.92 and 1 at 3.69 Å) and 2 Ba at 3.20 Å", "S3": "2 Zn at 2.45 Å (117° apart), 3 Sr (1 at 3.07 and 2 at 3.10 Å) and 1 Ba at 3.20 Å"}, "shortest_distances_of_other_pairs_Å": {"Ba–Zn": 3.53}, "lowest_mixture_of_other_formulas": [{"formula": "Ba2ZnS3", "space_group": "Pnma", "share_of_atoms": 0.5, "formation_energy_eV_per_atom": -1.981, "structure_is_from": "the Materials Project"}, {"formula": "SrS", "space_group": "Fm-3m", "share_of_atoms": 0.333, "formation_energy_eV_per_atom": -2.489, "structure_is_from": "the Materials Project"}, {"formula": "ZnS", "space_group": "F-43m", "share_of_atoms": 0.167, "formation_energy_eV_per_atom": -0.973, "structure_is_from": "the Materials Project"}], "energy_above_that_mixture_meV_per_atom": 28}, "structure": {"cell": {"a": 8.935, "b": 4.182, "c": 16.093}, "sites": [["Ba", "4c", 0.0745, 0.25, 0.2052], ["Sr", "4c", 0.2709, 0.25, 0.9554], ["Zn", "4c", 0.1354, 0.25, 0.6333], ["S", "4c", 0.1879, 0.25, 0.7758], ["S", "4c", 0.3583, 0.25, 0.5597], ["S", "4c", 0.4943, 0.25, 0.1007]], "relaxed_in": "r²SCAN+rVV10", "before_relaxation": {"source": "a calculated one from the Open Quantum Materials Database", "space_group": "Pnma", "cell": {"a": 9.143, "b": 4.215, "c": 16.18}, "sites": [["Ba", "4c", 0.0764, 0.25, 0.2048], ["Sr", "4c", 0.2784, 0.25, 0.9564], ["Zn", "4c", 0.1347, 0.25, 0.6348], ["S", "4c", 0.1849, 0.25, 0.7777], ["S", "4c", 0.3518, 0.25, 0.5591], ["S", "4c", 0.4958, 0.25, 0.1016]]}}, "notes_on_the_results": {"notes": ["Through its 7 S, Ba shares faces with 2 Ba, edges with 2 Ba, 5 Sr and 4 Zn, and corners with 4 Ba and 3 Sr. Through its 7 S, Sr shares edges with 5 Ba, 6 Sr and 3 Zn, and corners with 3 Ba and 4 Zn. Through its 4 S, Zn shares edges with 4 Ba and 3 Sr, and corners with 4 Sr and 2 Zn (Zn–S–Zn 117°).", "The formation energy is relative to bcc Ba, fcc Sr (ferromagnetic in r²SCAN+rVV10, unlike the real metal; the moments lower that metal by about 8 meV per Sr atom), hcp Zn and orthorhombic S₈.", "No moments survive from a start with parallel spins.", "The band gap is direct, at Γ."], "on_the_method": {"known_error": "On compounds with a large volume per atom in our tests, it missed measured formation enthalpies by 0.06 eV per atom and volumes by 1.7% on average. Its competing phases and elements may have used any of our builds. Put on one zero, their energies agreed within 0.13 meV per atom in nine of ten, but about one magnetic run in fifty ended in another state."}}, "run_times": {"relaxation_and_ground_state": ["The learned potential PET-MAD, first guess at the structure, which DFT may not use (24 atoms): 11 s on 4 vCPUs (AMD EPYC).", "r²SCAN+rVV10 single point (24 atoms, 16 k-points, spin-polarised): 31 s on 4 vCPUs (AMD EPYC).", "r²SCAN+rVV10 single point (24 atoms, 72 k-points): 10 s on 16 vCPUs (AMD EPYC).", "r²SCAN+rVV10 relaxation (24 atoms, 16 k-points, 7 steps): 17 s on 16 vCPUs (AMD EPYC).", "r²SCAN+rVV10 single point with band energies (24 atoms, 16 k-points, bands at 42 k-points): 20 s on 16 vCPUs (AMD EPYC).", "r²SCAN+rVV10 single point with band energies (24 atoms, 16 k-points, bands at 4 k-points): 17 s on 4 vCPUs (AMD EPYC).", "Together these used 16 vCPU-minutes."]}}